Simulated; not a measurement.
{"formula": "GdFeO3", "space_group": "Pnma", "property": "a first look at the mean thermal expansion and, from orthorhombic up, each axis's", "method": {"name": "quasi-harmonic phonons in a learned potential, starting from the crystal as relaxed in r²SCAN+U (U = 2.5 eV on Fe)", "program": "the learned potential PET-OMat", "settings": {"potential": "PET-OMat"}, "run_in": "PET-OMat", "by_quantity": ["bulk modulus: PET-OMat, Reuss's bound at 300 K, on a structure that the potential relaxed and DFT didn't", "Grüneisen parameter: PET-OMat, quasi-harmonic to first order, on a structure that the potential relaxed and DFT didn't, at 300 K", "heat capacity: PET-OMat, quasi-harmonic to first order, at constant pressure, on a structure that the potential relaxed and DFT didn't, at 300 K", "linear thermal expansion: PET-OMat, quasi-harmonic to first order, on a structure that the potential relaxed and DFT didn't, at 300 K; a mean over directions"], "in_general": "The potential, not DFT, relaxes the crystal, whose phonons are calculated with it pulled and pushed. Grüneisen's relation gives the expansion, at the volume of 0 K. A potential's phonons can change erratically with strain. Which axis expands most is often wrong. The potential gives the forces and stresses. Our own scripts relax the crystal and take its compliance and force constants by finite differences, phonopy interpolates those, and the scripts sum over the modes.", "caveats": ["The phonons are on a dense mesh, with the crystal pulled and pushed a little. The axes are those of its cell in Pnma, with a = 5.68, b = 7.77 and c = 5.40 Å. The values along them are very unsure: the length of our pulls alone can part two equivalent directions by 10 × 10⁻⁶/K, as it did when hcp Zr was treated as orthorhombic. It leaves out electrons, spins, defects, melting and other changes of phase, and any anharmonicity beyond the modes' shift with strain.", "This first-order formula was chosen here over the full quasi-harmonic one because it matched measured expansions better, and this crystal may have been among those compared."]}, "values": {"mean_linear_thermal_expansion_at_300_K_by_a_learned_potential_in_10⁻⁶/K": 5.9, "mean_linear_thermal_expansion_from_300_to_1000_K_by_a_learned_potential_in_10⁻⁶/K": null, "mean_Grüneisen_parameter_at_300_K_by_a_learned_potential": 1.04, "thermal_pressure_coefficient_at_300_K_by_a_learned_potential_in_MPa/K": 2.97, "Reuss_bulk_modulus_at_300_K_by_a_learned_potential_in_GPa": "165.1 (and 169.3 at 0 K without vibrations)", "heat_capacity_at_constant_pressure_at_300_K_by_a_learned_potential_in_J/(K·mol_of_atoms)": 20.7, "thermal_expansion_along_a_at_300_K_by_a_learned_potential_in_10⁻⁶/K": -2.3, "thermal_expansion_along_b_at_300_K_by_a_learned_potential_in_10⁻⁶/K": 1.9, "thermal_expansion_along_c_at_300_K_by_a_learned_potential_in_10⁻⁶/K": 18.2}, "structure": {"cell": {"a": 5.619, "b": 7.684, "c": 5.348}, "sites": [["Gd", "4c", 0.0638, 0.25, 0.4832], ["Fe", "4a", 0, 0, 0], ["O", "4c", 0.4653, 0.25, 0.604], ["O", "8d", 0.1988, 0.554, 0.6968]], "relaxed_in": "r²SCAN+U (U = 2.5 eV on Fe)", "starting_structure": "a measured one from the Crystallography Open Database"}, "notes_on_the_results": {"notes": ["Thermal expansion, quasi-harmonic to first order, in the learned potential PET-OMat, which learned PBE. The potential itself relaxed the crystal, to 11.91 Å³ per atom, and every value here is for that structure, which DFT didn't relax. The phonons are on a dense mesh, with the crystal pulled and pushed a little. The axes are those of its cell in Pnma, with a = 5.68, b = 7.77 and c = 5.40 Å. The values along them are very unsure: the length of our pulls alone can part two equivalent directions by 10 × 10⁻⁶/K, as it did when hcp Zr was treated as orthorhombic. It leaves out electrons, spins, defects, melting and other changes of phase, and any anharmonicity beyond the modes' shift with strain. PET-OMat learned the oxides and fluorides of Fe with a Hubbard U. PET-OMat takes no spins as input, and learned mostly from parallel ones.", "At 300 K the mean linear coefficient is 5.9 × 10⁻⁶/K: −2.3 along a, 1.9 along b and 18.2 along c. The mean coefficient is 2.1 at 100 K, 4.7 at 200 K, 6.5 at 400 K, 6.8 at 500 K and 7.1 at 700 K. By 1000 K its length along an axis has changed by over 1.7%, beyond which this first-order theory isn't trusted. At face value, and if the crystal stays solid, it gives an average of 6.9 from 300 to 1000 K, which isn't counted as a result. The modes and the stiffness are kept as at 0 K, so a real crystal's coefficient usually rises further when hot.", "At 300 K the coefficient is the mean Grüneisen parameter, 1.04, times the heat capacity, 2.85 J/(K cm³), over three times the bulk modulus, 166.7 GPa by Reuss's bound, all at the volume that zero-point motion gives at 0 K. The first two multiply to the thermal pressure coefficient, by which the pressure rises at fixed volume: 2.97 MPa/K.", "The lowest third of the modes, at 133 cm⁻¹ on average and with 54% of their kinetic energy on Gd, have a Grüneisen parameter of 0.74, and add 1.6 × 10⁻⁶/K to the mean coefficient. For the middle third (294 cm⁻¹, 64% on O) those are 1.17 and 2.3, and for the highest (473 cm⁻¹, 96% on O) 1.32 and 2.0.", "If the cell were held, the thermal pressure would grow by 1.98 along a, 2.34 along b and 4.63 along c, in MPa/K. The compliances that turn that into strain, at the volume of 0 K, are S₁₁ = 5.84, S₂₂ = 6.05, S₃₃ = 5.67, S₁₂ = −2.04, S₁₃ = −1.96 and S₂₃ = −1.78 per TPa.", "Zero-point motion changes the static crystal's volume by +0.52%, and warming to 300 K by a further +0.29%. That takes the bulk modulus from the static crystal's 169.3 GPa to 165.1. The heat capacity at 300 K is 20.6 J/(K·mol of atoms) at constant volume, and 20.7 at constant pressure."]}, "run_times": {"this_calculation": ["The learned potential PET-OMat, relaxation (20 atoms): 10 s on 4 vCPUs (Intel Xeon).", "The learned potential PET-OMat, relaxation, and quasi-harmonic phonons in supercells (20-atom unit cell): 3.5 min on 4 vCPUs (Intel Xeon).", "Together these used 14 vCPU-minutes."]}}